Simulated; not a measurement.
{"formula": "La2MnSnO6", "space_group": "R-3", "property": "relaxed structure and formation energy", "method": {"name": "r²SCAN+U (U = 1.7 eV on Mn)", "program": "dft", "known_error": "On oxides and halides with a U in our tests, it missed measured formation enthalpies by 0.03 eV per atom and volumes by 1% on average. Its competing phases and elements may have used any of our builds. Put on one zero, their energies agreed within 0.13 meV per atom in nine of ten, but about one magnetic run in fifty ended in another state."}, "notes": ["A learned potential took the relaxation's first steps, and DFT finished it. No distortion of lower symmetry was looked for, except any that an order of spins or orbitals brings, so the crystal may be unstable against one.", "The values with spin–orbit coupling rest on a further run, with no atom moved and the spins started along c. All the others leave it out.", "The hull is built from a list of measured and predicted phases of these elements, in the same method. Most of those were relaxed by a learned potential and then loosely by DFT, which in a few left the potential's cell as it was.", "The energies of the metals with a U, and of O₂, F₂ and Cl₂, each have a shift that is fitted to measured formation enthalpies.", "Through its 9 O, La shares faces with 1 Mn and 1 Sn, edges with 6 La, 3 Mn and 3 Sn, and corners with 6 La. Through its 6 O, Mn shares faces with 2 La, edges with 6 La, and corners with 6 Sn. Through its 6 O, Sn shares faces with 2 La, edges with 6 La, and corners with 6 Mn.", "Our list of phases has no other structure of this formula, so none was compared.", "Its gap is called direct or indirect in the zone of the magnetic cell, which is twice as large as the crystal's primitive cell and folds its bands.", "In our tests on oxides of divalent Mn or Ni, the gap in r²SCAN with a U was mostly too narrow, by up to 1.8 eV.", "r²SCAN+U can choose the wrong magnetic order, or give one to a crystal that really has none."], "structure": {"cell": {"a": 5.813, "c": 13.836}, "sites": [["La", "6c", 0, 0, 0.2534], ["Mn", "3a", 0, 0, 0], ["Sn", "3b", 0, 0, 0.5], ["O", "18f", 0.0141, 0.4136, 0.2507]], "relaxed_in": "r²SCAN+U (U = 1.7 eV on Mn)", "before_relaxation": {"source": "a calculated one from the Alexandria database", "space_group": "R-3", "cell": {"a": 5.867, "c": 14.008}, "sites": [["La", "6c", 0, 0, 0.2564], ["Mn", "3a", 0, 0, 0], ["Sn", "3b", 0, 0, 0.5], ["O", "18f", 0.0161, 0.4097, 0.2519]]}}, "values": {"formation_energy_eV_per_atom": -2.92, "energy_above_hull_meV_per_atom": 20, "band_gap_eV": 2.63, "gap_is_direct": true, "least_direct_gap_eV": 2.63, "density_g_per_cm3": 6.74, "volume_Å3_per_atom": 13.5, "magnetic_order": "antiferromagnetic", "kind_of_order_is_decided_in_this_method": true, "net_moment_μB_per_formula_unit": 0.0, "formation_energy_with_spin_orbit_eV_per_atom": -2.918, "band_gap_with_spin_orbit_eV": 2.64, "dimensions_of_bonding": 3, "is_polar": false, "nearest_neighbours_Å": {"Sn–O": 2.06, "Mn–O": 2.16, "La–O": 2.36}, "neighbours": {"La": "9 O (3 at 2.36, 3 at 2.82 and 3 at 2.99 Å) [3 more O at 3.45 Å]", "Mn": "6 O at 2.16 Å [MnO₆ octahedron, angles 85 to 95°]", "Sn": "6 O at 2.06 Å [SnO₆ octahedron]", "O": "1 Sn at 2.06 Å, 1 Mn at 2.16 Å and 3 La (1 at 2.36, 1 at 2.82 and 1 at 2.99 Å)"}, "shortest_distances_of_other_pairs_Å": {"La–Sn": 3.41, "La–Mn": 3.51}, "lowest_mixture_of_other_formulas": [{"formula": "LaMnO3", "space_group": "Pnma", "share_of_atoms": 0.5, "formation_energy_eV_per_atom": -3.01, "structure_is_from": "the Materials Project"}, {"formula": "La2Sn2O7", "space_group": "Fd-3m", "share_of_atoms": 0.412, "formation_energy_eV_per_atom": -2.907, "structure_is_from": "the Materials Project"}, {"formula": "La2O3", "space_group": "P-3m1", "share_of_atoms": 0.062, "formation_energy_eV_per_atom": -3.771, "structure_is_from": "the Materials Project"}, {"formula": "Sn", "share_of_atoms": 0.025}], "energy_above_that_mixture_meV_per_atom": 20}, "notes_on_the_results": {"notes": ["The formation energy is relative to double hcp La, Mn's fitted energy, grey Sn and O₂'s fitted energy.", "Occupations of the d shells' natural orbitals, out of 1 for each spin, with U = 1.7 eV on Mn: Mn, majority 0.99 × 3, 0.98 × 2 and minority 0.10 × 2, 0.03 × 3."]}, "run_times": {"relaxation_and_ground_state": ["The learned potential PET-OMat, first guess at the structure, which DFT may not use (10 atoms): 20 s on 4 vCPUs (Intel Xeon).", "r²SCAN+U single point, 4 runs (spin-polarised): from 8 s (10 atoms, 50 k-points, light settings) to 10 s (10 atoms, 4×4×4 k-mesh) on 4 vCPUs (AMD EPYC), summing to 35 s.", "r²SCAN+U single point, 5 runs (spin-polarised): from 6 s (10 atoms, 7×7×7 k-mesh) to 28 s (20 atoms, 162 k-points) on 16 vCPUs (AMD EPYC), summing to 58 s.", "r²SCAN+U relaxation (10 atoms, 4×4×4 k-mesh, spin-polarised, 5 steps): 14 s on 4 vCPUs (AMD EPYC).", "r²SCAN+U single point with band energies, 3 runs (20 atoms, spin-polarised): from 11 s (24 k-points, bands at 14 k-points) to 55 s (162 k-points, bands at 130 k-points) on 16 vCPUs (AMD EPYC), summing to 95 s.", "r²SCAN+U+SOC single point with band energies (20 atoms, 24 k-points, bands at 14 k-points): 2.5 min on 16 vCPUs (AMD EPYC).", "Together these used 85 vCPU-minutes."]}}